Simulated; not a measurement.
{"subject": "Diffusion of one Cu adatom on two layers of pseudomorphic Rh on Ru(0001)", "series": ["Adatoms on two layers of pseudomorphic Rh on Ru(0001), in which the adatom changes", "Cu adatoms on Ru(0001), with a pseudomorphic cap beneath them, in which the cap changes"], "substrate": "The cell has Rh₃₂Ru₄₈ and one adatom, in 10.76 × 10.76 Å at 60°, and is 24.0 Å high. It was cut from the hcp crystal (a = 2.691 Å in PBEsol, and r²SCAN+rVV10's c/a of 1.577), with close-packed rows along x, and its lowest 32 atoms are held. The added element's arrangement is a chosen model, begun on the sites that continue the metal's own stacking, and wasn't compared with others, such as mixed, clustered or misfitted ones. The clean slab was relaxed in each semilocal method, also from one random shake, which found nothing lower by over 0.02 eV. No other reconstruction was tried, whatever the real face does.", "method": {"PBEsol": "Plane-wave PAW in the DFT code, with a cutoff of 420 eV (the middle of a smooth one), 3 × 3 k-points centred on Γ, Gaussian smearing of 0.15 eV extrapolated to zero, and a dipole correction. Sites and saddles were run without spin, unless a test of each found a lower magnetic state. Each site and saddle is converged to 0.03 eV/Å on DFT's own forces, and each saddle's DFT curvature along its path is negative or nearly zero, unless a doubt says otherwise. Forces had an SCF tolerance of 1e-6 eV an atom, which is looser than the default. Each energy had the default, and the program's search for lower electronic states. In a magnetic slab that search keeps the order of the slab's moments.", "r²SCAN+rVV10": "Converged in the same way at its own lattice constant (+0.2%), with a cutoff of 450 eV. Its points began at PBEsol's, and it had no search of its own for other sites or paths.", "RPBE": "Converged in the same way at its own lattice constant (+1.6%), with a cutoff of 420 eV. Its points began at PBEsol's, and it had no search of its own for other sites or paths.", "search": "The learned potential PET-MAD-S v1.6.0 and then PET-OMAD-S v1.0.0, corrected to this case's 9 PBEsol points, proposed the structures. From 6 unlike places it found 2 sites and traced 1 path between sites, and 4 exchanges with one surface atom, of which DFT followed the lowest if it came within about 0.6 eV of the hops. Every energy here is DFT's, but which sites a saddle joins, and the stability of each point in other directions, rest on that corrected potential. An exchange that DFT didn't follow can still end far below the adatom's lowest site.", "left_out": "The energies have no zero-point or thermal part, and no spin–orbit coupling. The cell is neutral, and the surface has no defects but those named."}, "known_errors": ["No measurement on a strained, capped, alloyed or partly covered metal was compared. Against 87 measured barriers on flat faces, mostly of metals, r²SCAN+rVV10's median error is 26% (0.08 eV), more often too high than too low, which misses our mark of 20%. Between cases that share an adatom or a substrate and differ by over 0.1 eV, it has the right order in 169 of 186 pairs, with a mean error of 47% of the mean difference. The measurements have errors too, and those of different laboratories sometimes differ severalfold. On the 67 that all three have, the median errors are 25% in r²SCAN+rVV10, 26% in PBEsol and 19% in RPBE.", "Against 26 measured adsorption energies of metal atoms, nearly all on metals, r²SCAN+rVV10's median error is 26% (0.53 eV; always guessing the measured median gives 15%), and it binds too strongly in 21. That misses our mark of 10%.", "A harder search from other starts, begun on another potential, was made for 24 random cases of this sort. It changed none of 31 barriers by over 0.03 eV, and 2 more had a value in only one of the searches. Rearranged structures are only met by chance, and it met one over 0.1 eV below the usual search's lowest in 1 of those cases. In one its lowest site was 1.6 eV (20%) higher.", "In 15 random cases on flat metals, two more layers with a finer k-mesh and more vacuum changed barriers by a mean of 0.01 eV (2% of their mean size) and at most 0.03 eV, and adsorption energies by a mean of 0.04 eV (1% or less of their mean size) and at most 0.14 eV. In 1 case the larger cell gave no barrier. In one more the two cells' lowest sites were unlike structures, 2.8 eV apart.", "In 11 random cases on flat metals, a wider cell changed barriers by a mean of 0.01 eV (3% of their mean size) and at most 0.07 eV, and adsorption energies by a mean of 0.04 eV (1% of their mean size) and at most 0.11 eV. In one more the two cells' lowest sites were unlike structures, 1.1 eV apart."], "meanings": "An adsorption energy is from the clean slab and the free atom, and is negative where the atom binds. A barrier for hopping is the highest saddle on the lowest route that was found from the adatom's lowest site to a copy of it, less that site's energy. A structure counts as rearranged, and not as a site, if an atom of the slab has left its place, or if the adatom lies over 2 Å below where it would touch the slab from above (by covalent radii).", "doubts": ["Some of these results are doubtful; see the notes after them."], "energies_eV": {"barrier for hopping, in the easiest direction": {"PBEsol": 0.116, "r²SCAN+rVV10": 0.118, "RPBE": 0.099}, "adsorption energy": {"PBEsol": -3.48, "r²SCAN+rVV10": -3.502, "RPBE": -2.629}}, "agreement_between_methods": ["The barrier for hopping spans 0.019 eV among these 3 methods, or 17% of their mean size.", "The adsorption energy spans 0.873 eV among these 3 methods, or 27% of their mean size.", "They agree on the sign of each energy that more than one of them gives."], "rates_per_second": {"about": "At 25, 100, 250 and 400 °C, for crossing one copy of that saddle from the site that its barrier counts from, by transition-state theory with no tunnelling or recrossing. Every method takes PBEsol's prefactors, which treat the adatom alone, on a held slab, as a quantum harmonic oscillator. The prefactors haven't been checked against measurements, and an error of 0.1 eV in a barrier changes a rate 49-fold at 25 °C and 5.6-fold at 400 °C.", "hopping, in the easiest direction": {"prefactor": "2.0e12, 2.0e12, 2.0e12, 2.0e12 (from vibrations of 2.8, 2.8 and 5.9 THz at the site, and 3.8 and 6.0 THz across the saddle)", "note": "The barrier is under 3 kT from 250 °C in PBEsol, r²SCAN+rVV10 and RPBE. The motion is then no longer by separate hops, and the rate is only a scale.", "PBEsol": "2.2e10, 5.5e10, 1.6e11, 2.8e11", "r²SCAN+rVV10": "2.1e10, 5.2e10, 1.5e11, 2.7e11", "RPBE": "4.3e10, 9.4e10, 2.3e11, 3.7e11", "fastest_over_slowest": "2.1, 1.8, 1.5, 1.4"}}, "routes_in_PBEsol": {"barrier for hopping, in the easiest direction": "Routes of this height span the whole plane. On the corrected potential one of them has 2 moves, of 1.6 and 1.6 Å, and advances by (1.4, -2.3) Å."}, "sites_and_saddles_in_PBEsol": {"lowest site": {"place": "an fcc hollow (above no atom of the second layer)", "nearest_neighbours_A": "3 Rh at 2.46", "height_over_the_clean_slab's_outermost_atom_A": 1.87, "most_displaced_atom_of_the_slab": "Rh, by 0.05 Å", "adatom's_Bader_charge_e": 0.19, "adatom's_Hirshfeld_moment_muB": 0.0, "change_in_the_work_function_eV": -0.41, "atoms_around_the_adatom_A": "Cu 0.00 0.00 0.00; Rh -1.39 -0.80 -1.87; Rh 0.00 1.60 -1.87; Rh 1.39 -0.80 -1.87; Rh -2.69 1.55 -1.86; Rh 2.69 1.55 -1.86; Rh 0.00 -3.11 -1.86"}, "saddle of the hop": {"energy_over_the_lowest_site_eV": 0.116, "place": "a bridge", "nearest_neighbours_A": "2 Rh at 2.39", "height_over_the_clean_slab's_outermost_atom_A": 1.88, "most_displaced_atom_of_the_slab": "Rh, by 0.09 Å", "adatom's_Bader_charge_e": 0.19, "adatom's_Hirshfeld_moment_muB": 0.0, "change_in_the_work_function_eV": -0.41, "adatom's_rough_share_of_the_motion_along_the_path": 0.99, "atoms_around_the_adatom_A": "Cu 0.00 0.00 0.00; Rh 1.43 0.01 -1.91; Rh -1.43 0.01 -1.91; Rh 0.00 -2.30 -1.84; Rh 0.00 2.31 -1.85; Rh 2.70 -2.33 -1.88; Rh -2.70 -2.33 -1.88; Rh 2.70 2.34 -1.88; Rh -2.70 2.34 -1.88; Rh 0.00 -0.78 -4.05"}, "other site 1": {"energy_over_the_lowest_site_eV": 0.006, "place": "an hcp hollow (above an atom of the second layer)", "nearest_neighbours_A": "3 Rh at 2.46", "height_over_the_clean_slab's_outermost_atom_A": 1.87, "most_displaced_atom_of_the_slab": "Rh, by 0.06 Å", "adatom's_Bader_charge_e": 0.19, "adatom's_Hirshfeld_moment_muB": 0.0, "change_in_the_work_function_eV": -0.4, "atoms_around_the_adatom_A": "Cu 0.00 0.00 0.00; Rh -1.39 0.80 -1.86; Rh 1.40 0.80 -1.86; Rh 0.00 -1.61 -1.86; Rh 0.00 3.11 -1.86; Rh -2.69 -1.55 -1.86; Rh 2.69 -1.55 -1.86; Rh 0.00 0.00 -4.02"}}, "clean_surface": {"work_function_eV": {"PBEsol": 5.38, "r²SCAN+rVV10": 5.27, "RPBE": 5.06}, "top_layer's_d_band_centre_from_the_Fermi_level_eV": {"PBEsol": {"Rh": -1.79}}, "largest_Hirshfeld_moment_of_an_atom_muB": {"PBEsol": 0.0, "r²SCAN+rVV10": 0.75, "RPBE": 0.0}}, "free_atom": {"moment_muB": {"PBEsol": 1.0, "r²SCAN+rVV10": 1.0, "RPBE": 1.0}}, "notes_on_the_results": {"doubts": ["For the lowest site, saddle of the hop and other site 1, the program warned in RPBE that it couldn't rule out a lower magnetic state.", "The clean slab is magnetic in r²SCAN+rVV10 (up to 0.75 μB on an atom), but not in PBEsol and RPBE. That magnetism may be an error of the functional, which its values then carry."]}, "run_times": ["r²SCAN+rVV10 relaxation of a bulk metal in the DFT code (2 atoms): 12 s on 8 vCPUs (AMD EPYC).", "r²SCAN+rVV10 relaxation of a clean slab (80 atoms): 1,229 s on 16 vCPUs (AMD EPYC).", "PBEsol relaxation of a bulk metal in the DFT code (2 atoms): 8 s on 8 vCPUs (AMD EPYC).", "PBEsol relaxation of a clean slab, 2 runs (80 atoms): 46 to 273 s each on 16 vCPUs (AMD EPYC).", "search for sites and paths on the learned potential PET-MAD-S v1.6.0 (81 atoms): 226 s on 8 vCPUs (AMD EPYC).", "PBEsol single points that steer the search in the DFT code, 2 runs (81 atoms): 89 to 220 s each on 16 vCPUs (AMD EPYC, Intel Xeon).", "search for sites and paths on the learned potential PET-OMAD-S v1.0.0, corrected to the DFT points so far, 2 runs (81 atoms): 114 to 161 s each on 8 vCPUs (AMD EPYC).", "PBEsol points that settle a minimum, and its search for lower states, in the DFT code, 2 runs (81 atoms): 400 to 628 s each on 16 vCPUs (AMD EPYC, AMD EPYC 9755).", "PBEsol points that settle a saddle, and its search for lower states, in the DFT code (81 atoms): 711 s on 16 vCPUs (AMD EPYC 9755).", "PBEsol single point of a clean slab, with the search for lower states, in the DFT code (80 atoms): 417 s on 16 vCPUs (AMD EPYC).", "PBEsol states of a free atom in the DFT code (1 atoms): 11 s on 8 vCPUs (AMD EPYC).", "PBEsol single points for the adatom's vibrations in the DFT code, 2 runs (81 atoms): 366 to 457 s each on 16 vCPUs (Intel Xeon).", "r²SCAN+rVV10 single point of a clean slab, with the search for lower states, in the DFT code (80 atoms): 517 s on 16 vCPUs (AMD EPYC).", "r²SCAN+rVV10 states of a free atom in the DFT code (1 atoms): 31 s on 8 vCPUs (AMD EPYC).", "r²SCAN+rVV10 points that settle a minimum, and its search for lower states, in the DFT code, 2 runs (81 atoms): 499 to 941 s each on 16 vCPUs (AMD EPYC, Intel Xeon).", "r²SCAN+rVV10 points that settle a saddle, and its search for lower states, in the DFT code (81 atoms): 1,085 s on 16 vCPUs (Intel Xeon).", "RPBE relaxation of a bulk metal in the DFT code (2 atoms): 8 s on 8 vCPUs (AMD EPYC).", "RPBE relaxation of a clean slab, 2 runs (80 atoms): 61 to 737 s each on 16 vCPUs (AMD EPYC).", "RPBE single point of a clean slab, with the search for lower states, in the DFT code (80 atoms): 1,004 s on 16 vCPUs (AMD EPYC).", "RPBE states of a free atom in the DFT code (1 atoms): 11 s on 8 vCPUs (AMD EPYC).", "RPBE points that settle a minimum, and its search for lower states, in the DFT code, 2 runs (81 atoms): 2,543 to 3,168 s each on 16 vCPUs (Intel Xeon).", "RPBE points that settle a saddle, and its search for lower states, in the DFT code (81 atoms): 853 s on 16 vCPUs (AMD EPYC)."]}